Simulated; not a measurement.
{"formula": "CaAgBi", "space_group": "P6_3mc", "property": "point defect", "of": {"defect": "Ca vacancy"}, "method": {"name": "r²SCAN+rVV10 supercell at one k-point, searched from several starting structures in PBEsol, corrected for its size, and set against HSE06's band edges", "program": "VASP 6.6.1, with our DFT code for the band edges and the permittivity, and pydefect 0.10.1 for the correction", "known_error": "This sort of defect wasn't checked systematically, but donors' levels deeper than 0.1 eV were 0.4 eV from measured ones on average, and anion vacancies' 0.6 eV; formation energies were 0.5 eV off for Schottky and Frenkel pairs, nearly all in halides, and a like calculation of neutral oxygen vacancies was 0.8 eV off; those tests had no host whose gap r²SCAN closes."}, "notes": ["At a charge of 0 or above, the vacancy's holes can bond the anions around it in many ways. So further starting structures brought those anions together, or moved one towards the empty site. The most promising new structures, if any, were also relaxed in r²SCAN+rVV10, and count where it finds them clearly lower. A still lower one isn't ruled out."], "caution": "Some of these results are doubtful; see the notes after them.", "structure": {"cell": {"a": 4.826, "c": 7.761}, "sites": [["Ca", "2a", 0, 0, 0], ["Ag", "2b", "1/3", "2/3", 0.1828], ["Bi", "2b", "1/3", "2/3", 0.7842]], "relaxed_in": "r²SCAN+rVV10", "starting_structure": "a calculated one from the Materials Project"}, "values": {"host_band_gap_eV": 0.13, "stable_charges": [0, -1, -2], "transition_levels": [{"charges": "0/-1", "above_valence_band_eV": 0.0, "below_conduction_band_eV": 0.12, "kind": "shallow acceptor"}, {"charges": "-1/-2", "above_valence_band_eV": 0.02, "below_conduction_band_eV": 0.11, "kind": "shallow acceptor"}], "formation_energy_with_fermi_level_at_valence_band_top_eV": {"0": 0.06, "-1": 0.07, "-2": 0.09}, "formation_energy_with_fermi_level_in_mid_gap_eV": -0.04, "growth_for_these_energies": {"favours_the_defect": "most", "chemical_potentials_from_elements_at_0_K_eV": {"Ca": -1.95}, "in_equilibrium_with": ["elemental Ag", "elemental Bi"]}, "opposite_growth": {"chemical_potentials_from_elements_at_0_K_eV": {"Ca": -1.4}, "in_equilibrium_with": ["elemental Ag", "solid Ca₅Bi₄ from our own calculations"], "adds_to_formation_energy_eV": 0.55}}, "ground_state": {"method": "r²SCAN+rVV10", "program": "our DFT code", "energy_above_hull_meV_per_atom": 0, "magnetic_order": "none"}, "notes_on_the_results": {"notes": ["Charges from +2 to −2 were calculated, in a supercell of 48 atoms whose images lie 9.7 Å apart. There, at one mean-value k-point, away from Γ, VASP relaxed 19 defect structures with PBEsol, and then, with r²SCAN+rVV10, the best at each charge that the defect held. A relaxation stops, often at its first step in the second functional, once it is predicted to gain under 4 meV more in the first or 8 meV in the second, and that gain is counted. One that runs out of steps may have up to 50 meV left. The size correction (after Kumagai and Oba) uses a static permittivity of 27 to 34 by axis, from our DFT code's perturbation theory with r²SCAN. That functional gives this crystal a direct gap of only 0.12 eV, so the permittivity is a rough one, from a coarse k-mesh that avoids the points of high symmetry.", "Aligned by the mean electrostatic potential, HSE06's valence-band top lies 0.10 eV below r²SCAN+rVV10's, and its conduction-band bottom 0.06 eV below r²SCAN+rVV10's, whose gap is 0.09 eV with the supercell's settings. Spin–orbit coupling is left out, and may narrow that gap by up to about 1 eV. Unless it is said below, a deep level stays put while those edges move, so its depth changes by that edge's shift.", "The level (0/−1) is shallow: no deeper state of its hole was found by a search that began in PBEsol, and a hydrogen-like model with a calculated band mass of 0.26 free-electron masses binds it by under 0.01 eV. The level (−1/−2) is shallow: no deeper state of its hole was found by a search that began in PBEsol, and a hydrogen-like model with a calculated band mass of 0.26 free-electron masses binds it by roughly 0.017 eV.", "At a charge of −2, its 6 nearest Ag (at first 3.13 to 3.72 Å away) move about 0.05 Å inwards, and its 6 nearest Bi (at first 3.25 to 3.55 Å away) move about 0.05 Å inwards.", "With the Fermi level at the valence-band top, the formation energy is 3.96 eV at a charge of +2 and 3.38 eV at +1. By these runs those charges are never stable, and in a larger cell the defect may not keep them.", "With the Fermi level less than 0.08 eV below the conduction-band bottom its energy is below zero, so it would form until it had pushed the Fermi level back.", "The level (−1/−2) lies so near the conduction-band bottom that the charge −2 may not be stable. With so narrow a gap in r²SCAN the bands are far from parabolic, so the band mass is rough, and so is a shallow level's depth.", "The remaining notes are on the crystal's structure and ground state.", "In r²SCAN+rVV10, a gap as narrow as this crystal's is often half the real one, or less.", "Spin–orbit coupling takes the ground state's density of states at the Fermi level from 0.00 to 0.04 per eV per atom."]}, "run_times": {"this_property": ["Our DFT code, r²SCAN single point, 2 runs (6 atoms): 6 s (75 k-points) and 9 s (320 k-points) on 4 vCPUs (AMD EPYC).", "Our DFT code, r²SCAN single point with band energies, 6 runs (6 atoms): from 9 s (196 k-points, bands at 3 k-points) to 20 s (196 k-points, bands at 88 k-points) on 4 vCPUs (AMD EPYC), summing to 73 s.", "Our DFT code, HSE06 single point with band energies, 4 runs (6 atoms, 144 k-points): from 43 s (bands at 2 k-points) to 2.6 min (bands at 13 k-points) on 16 vCPUs (AMD EPYC), summing to 8.4 min.", "Our DFT code, r²SCAN DFPT permittivity and Born charges with their ground state (6 atoms, 75 k-points): 3.6 min on 4 vCPUs (AMD EPYC).", "Our DFT code, r²SCAN DFPT Γ-point phonons with their ground state (6 atoms, 75 k-points): 12 min on 4 vCPUs (AMD EPYC).", "pydefect, finite-size charge corrections, 15 runs: 2 to 3 s each on 4 vCPUs, summing to 36 s.", "Its runs, timed or not, include those on the perfect crystal, and any on an element, but not those behind its hull of competing phases."]}}